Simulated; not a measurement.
{"formula": "Pb7Cl2F12", "space_group": "P-6", "property": "second-order optical susceptibility", "method": {"name": "r²SCAN perturbation theory to third order, for the electrons at low frequency with the ions held", "program": "The DFT code, with our own scripts for the figures over directions", "known_error": "In our tests on 17 crystals with gaps over 1.5 eV in r²SCAN, a main entry was typically 15% from the one measured with infrared light and at worst 3 times it, in NaNO₂, and small entries were far rougher."}, "notes": ["The response has local fields but no excitons, and keeps r²SCAN's own gap, which is about 4.7 eV on its k-mesh, though a mesh can miss the band edges.", "d is half of χ⁽²⁾, in Voigt's notation with x along a and z along c. Symmetry, and Kleinman's at low frequency, gives the entries that aren't listed, and all change sign in the inverted crystal.", "A powder's d is Kurtz and Perry's root mean square over orientations, which ignores phase matching. The largest d is a size, without its sign.", "Miller's ratio is the powder's d over the cube of the mean linear susceptibility.", "The tests that give the known error had no compound of Pb.", "The values leave out spin–orbit coupling.", "The remaining notes are on the crystal's structure and ground state.", "Without spin–orbit coupling, the gap in r²SCAN of a halide of Tl or Pb is typically about 10% too narrow.", "With spin–orbit coupling a gap in r²SCAN is usually too narrow, so it needn't be nearer the real one than the gap without."], "caution": "Some of these results are doubtful; see the notes after them.", "structure": {"cell": {"a": 10.253, "c": 3.972}, "sites": [["Pb", "1a", 0, 0, 0], ["Pb", "3j", 0.4147, 0.1069, 0], ["Pb", "3k", 0.1132, 0.7143, 0.5], ["Cl", "1c", "1/3", "2/3", 0], ["Cl", "1f", "2/3", "1/3", 0.5], ["F", "3j", 0.1135, 0.278, 0], ["F", "3j", 0.432, 0.3836, 0], ["F", "3k", 0.0374, 0.4254, 0.5], ["F", "3k", 0.2073, 0.1302, 0.5]], "relaxed_in": "r²SCAN", "starting_structure": "a measured one from the Crystallography Open Database"}, "values": {"powder_d_pm_per_V": 0.26, "largest_d_with_pump_and_harmonic_polarised_alike_pm_per_V": 0.38, "light_polarised_for_that_d": "at θ = 90° from z and φ = −23° from x", "d_pm_per_V": {"d22": 0.35, "d11": 0.13}, "refractive_indices_for_light_polarised": {"across c": 1.906, "along c": 1.948}, "miller_ratio_pm_per_V": 0.013}, "ground_state": {"method": "r²SCAN", "program": "dft", "energy_above_hull_meV_per_atom": 0, "magnetic_order": "none"}, "notes_on_the_results": {"notes": ["A vibration at Γ is imaginary, at 41i cm⁻¹, so in r²SCAN the crystal would distort, unless zero-point motion or heat holds it. The values are for the structure as it stands."]}, "run_times": {"this_property": ["r²SCAN DFPT Raman tensors and χ⁽²⁾ with their ground state (21 atoms, 16 k-points, 20-point k-mesh for the density and further k-points of its own for the field's response): 1.7 min on 16 vCPUs (AMD EPYC)."]}}